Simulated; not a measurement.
{"formula": "CoSi", "space_group": "P2_1/c", "property": "relaxed structure and formation energy", "method": {"name": "r²SCAN", "program": "dft", "known_error": "On alloys and other crystals with few anions or none in our tests, it missed measured formation enthalpies by 0.05 eV per atom and volumes by 1.5% on average. Its competing phases and elements may have used one too. Put on one zero, their energies agreed within 0.13 meV per atom in nine of ten, but about one magnetic run in fifty ended in another state."}, "notes": ["A learned potential took the relaxation's first steps, and DFT finished it. No distortion of lower symmetry was looked for, except any that an order of spins or orbitals brings, so the crystal may be unstable against one.", "The hull is built from a list of measured and predicted phases of these elements, in the same method. Most of those were relaxed by a learned potential and then loosely by DFT, which in a few left the potential's cell as it was.", "In our tests the cohesive energies of 22 transition metals missed by 0.4 eV per atom on average, and a compound carries its elements' errors in proportion.", "The states at the Fermi level are averaged over about 0.1 eV.", "The formation energy is relative to ferromagnetic fcc Co (lower in r²SCAN than its usual form) and diamond Si.", "r²SCAN puts the magnetic metals Cr, Fe and Co too low in energy beside many of their compounds, so one that has been made can seem unstable, most of all where that element is among its competing phases. In our tests, the formation energies of CoSb, Co₂P, Zr₂Co, HfCo₂, FeGe, FeSi and Cr₃Si lay about 0.1 to 0.2 eV per atom above measured ones, but those of Pt's alloys with Cr or Fe (CrPt₃, FePt, FePt₃ and Fe₃Pt) lay about as far below."], "values": {"formation_energy_eV_per_atom": -0.45, "energy_above_hull_meV_per_atom": 29, "cohesive_energy_eV_per_atom": 5.15, "band_gap_eV": 0.0, "states_at_fermi_level_per_eV_per_atom": 0.1, "unenhanced_sommerfeld_coefficient_mJ_per_K2_per_mol_of_atoms": 0.23, "density_g_per_cm3": 6.85, "volume_Å3_per_atom": 10.55, "magnetic_order": "none", "dimensions_of_bonding": 3, "is_polar": false, "nearest_neighbours_Å": {"Co–Si": 2.28}, "neighbours": {"Co": "7 Si at 2.28 to 2.49 Å and 6 Co at 2.64 to 2.73 Å", "Si": "7 Co at 2.28 to 2.49 Å and 6 Si at 2.59 to 2.77 Å"}, "lowest_mixture_of_other_formulas": [{"formula": "Co5Si3", "space_group": "Pbam", "share_of_atoms": 0.571, "formation_energy_eV_per_atom": -0.353, "structure_is_by_analogy": true}, {"formula": "CoSi2", "space_group": "Fm-3m", "share_of_atoms": 0.429, "formation_energy_eV_per_atom": -0.401, "structure_is_from": "the Materials Project"}], "energy_above_that_mixture_meV_per_atom": -77}, "measured": ["Measured on CoSi (B20, P213): Sommerfeld coefficient 0.55 mJ/(K²·mol of atoms).", "Measured on CoSi (P213): Sommerfeld coefficient 0.65 mJ/(K²·mol of atoms).", "Measured on CoSi (FeSi type, P213): density 6.571 g/cm³ (X-ray).", "Measured on CoSi (P213): density 6.56 g/cm³ (300 K).", "Measured on CoSi (cubic, P213): density 6.65 g/cm³.", "Measured on CoSi (P213): formation enthalpy -100.42 kJ/mol.", "Measured on CoSi (FeSi type, P213): formation enthalpy -24 kcal/mol."], "structure": {"cell": {"a": 4.317, "b": 4.336, "c": 5.139, "beta": 118.69}, "sites": [["Co", "4e", 0.1969, 0.1482, 0.3987], ["Si", "4e", 0.3041, 0.6496, 0.5848]], "relaxed_in": "r²SCAN", "before_relaxation": {"source": "a calculated one from the Alexandria database", "space_group": "P2_1/c", "cell": {"a": 4.365, "b": 4.385, "c": 5.199, "beta": 118.79}, "sites": [["Co", "4e", 0.1973, 0.1481, 0.3986], ["Si", "4e", 0.3028, 0.6505, 0.5839]]}}, "notes_on_the_results": {"notes": ["The crystal lies 29 meV per atom above another structure of this formula, a measured one (COD 1010036) in space group P2_13. That structure has a formation energy of −0.479 eV per atom and 10.5 Å³ per atom, and is listed with 8 atoms in its primitive cell. On its own mesh of k-points, that structure's gap is zero in r²SCAN.", "The relaxed crystal is itself among the listed phases, one built by analogy with a form of RhSi.", "No lower state came from starting with parallel or opposed spins.", "It has no gap, as the valence and conduction bands overlap, by at least 0.30 eV."]}, "run_times": {"relaxation_and_ground_state": ["The learned potential PET-OMat, first guess at the structure, which DFT may not use (8 atoms): 11 s on 4 vCPUs (AMD EPYC).", "r²SCAN single point, 7 runs (8 atoms): from 9 s (392 k-points, light settings) to 24 s (392 k-points, spin-polarised, light settings) on 4 vCPUs (AMD EPYC), summing to 1.9 min.", "r²SCAN single point, 4 runs: from 9 s (8 atoms, 392 k-points, spin-polarised, light settings) to 11 s (8 atoms, 1,080 k-points) on 16 vCPUs (AMD EPYC), summing to 39 s.", "r²SCAN relaxation (8 atoms, 420 k-points, 6 steps): 14 s on 16 vCPUs (AMD EPYC).", "r²SCAN single point with band energies, 3 runs (8 atoms, 560 k-points): from 14 s to 16 s (both of those: bands at 1,235 k-points) on 16 vCPUs (AMD EPYC), summing to 45 s.", "r²SCAN single point with band energies, 2 runs (8 atoms, 560 k-points): 13 s (bands at 8 k-points) and 18 s (bands at 25 k-points) on 4 vCPUs (AMD EPYC).", "Together these used 36 vCPU-minutes."]}}